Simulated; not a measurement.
{"material": "amorphous SiO₂/largely crystalline HfO₂ with an oxide layer of 75% Be and 25% Sc", "family": "dipole layers between amorphous silica and largely crystalline hafnia", "design": {"dopant": "Sc", "codopant": "Be", "share": 75}, "added_cations_1e14_per_cm2": {"Be": 5.44, "Sc": 1.81}, "method": "Learned potentials made this structure. NEP89 quenched the two films, and PET-MAD relaxed them, and then, with every mass set to 25 u, melted the middle of the stack at 5000 K, held it at 3200 K for 4.5 ps, cooled it to 1400 K in 9 ps and then to 100 K, and relaxed it. r²SCAN at 500 eV (PAW, Γ point, dipole correction) then relaxed it for up to 12 steps, towards 0.12 eV/Å. Atoms tagged 0 stayed where the potentials put them, and those tagged 2 moved as one body. The undoped stacks' and crystalline oxides' values were calculated beforehand in the DFT code, with the same PAW files. A threshold shift is the vacuum step of a blank, which is the same stack with a layer of HfO₂, less this stack's.", "check_against_measurements": "This method missed its check: for six elements, differences between mean shifts were 0.32 V off, where 0.25 was allowed and predicting no change gives 0.44. That supports a large change's direction, and not its size. The other quantities are unchecked. No measured shift was compared for Be. Measured with Sc alone, in other stacks: −0.05 V for a whole film of its oxide, with fixed charge taken out (Adachi et al., ECS Transactions 11(4), 157, 2007).", "limits": "There is no silicon channel, gate metal or fixed charge, and the layer was put at the interface by hand. The potentials have no explicit long-range electrostatics. PET-MAD's energies favour large dipoles more than r²SCAN's do, so it probably exaggerates differences between layers. The slab's free faces can set its gap. The melt's height is fixed by an assumed volume for each oxide, which the added thickness mostly repeats.", "note": "This is one small glass. Its step scatters from glass to glass by 0.6 to 1.2 V, depending on the layer, so only the mean of many is a prediction. A state's shares are as the DFT code divides it among the atoms, and another division would give other shares.", "zero_of_the_shifts": "The blank only adds HfO₂ to HfO₂, which should shift nothing, yet its vacuum step lies 0.26 ± 0.05 V from that of the stack with no layer, for an unknown cause. So the zero of these shifts is unsure by about that much, and those from the blank were mostly more negative than the measured ones.", "threshold_shift_of_all_cells_V": {"mean": 0.051, "standard_error": 0.065, "cells": 128, "mean_from_the_stack_with_no_layer": 0.316}, "r2SCAN": {"vacuum_step_hafnia_less_silica_eV": -1.869, "slab_gap_eV": 4.129, "highest_filled_state_shares": {"O": 0.94, "Si": 0.03, "Hf": 0.0, "Be": 0.02, "Sc": 0.0}, "lowest_empty_state_shares": {"O": 0.38, "Si": 0.0, "Hf": 0.6, "Be": 0.0, "Sc": 0.01}, "threshold_shift_V": 1.135, "largest_force_left_eV_per_angstrom": 0.061, "dopants": {"Be": {"effective_coordination_number": 3.4, "oxygen_bond_angstrom": 1.598, "share_of_its_oxygens_on_Si": 0.55, "share_of_its_oxygens_on_Hf": 0.65}, "Sc": {"effective_coordination_number": 4.66, "oxygen_bond_angstrom": 2.053, "share_of_its_oxygens_on_Si": 0.5, "share_of_its_oxygens_on_Hf": 0.88}}, "Si_O_Si_bridges": 39, "oxygens_on_one_Si": 18, "O_O_bonds": 0}, "structure_from_the_learned_potentials": {"cell_angstrom": [10.5, 10.5, 28.0], "elements": "O O Si O O O O O O O Si O O O Si Si O O Si Si O O Si Si O O Si O Si Si O Si Si Si Si Si O Si Si O Si O Si O O O O O Si O O O O O O Si O O O O O O O Si O O Si O O O O O O Hf Hf Hf O O O Hf O O O O O Hf O O O Hf Hf Hf O O O Hf O O O O O Hf O O O O O O O Hf O O O O Hf O Hf O O Hf Hf O O O Hf O O O O O Hf O Hf Hf Hf Hf O Hf O O O Hf O Hf Be O Be O Sc O Sc O O Be Be O Be Be O O O", "tags": "10100010110100101111011010000011100011111111101011110000100000100001011122112221211122111112122221211212212122121111121221112222222111121112222111111111111111111", "positions_angstrom": [[8.707, 8.749, 10.259], [10.096, 2.97, 6.232], [1.232, 2.584, 10.925], [10.276, 7.886, 8.355], [8.275, 9.634, 7.712], [0.673, 5.413, 7.474], [8.227, 4.648, 10.607], [6.567, 9.819, 5.567], [1.103, 6.437, 9.964], [10.474, 9.848, 12.003], [7.968, 6.648, 6.581], [7.563, 6.071, 13.615], [10.433, 0.871, 7.777], [6.603, 4.826, 8.573], [8.472, 7.42, 13.62], [10.237, 1.318, 6.222], [3.596, 2.156, 17.532], [10.034, 1.236, 14.129], [8.467, 1.862, 14.044], [2.001, 5.666, 11.058], [8.426, 7.992, 5.725], [5.45, 1.35, 11.05], [4.502, 3.854, 14.499], [3.906, 7.888, 8.131], [3.559, 5.794, 10.572], [9.047, 0.356, 5.598], [1.273, 0.52, 8.608], [5.052, 3.951, 6.752], [8.095, 9.594, 6.099], [8.754, 8.41, 8.664], [8.766, 7.544, 15.21], [4.617, 7.021, 10.795], [4.787, 2.696, 10.317], [2.573, 0.771, 6.068], [4.541, 2.48, 7.202], [5.128, 10.182, 6.232], [1.55, 1.562, 12.232], [0.411, 0.578, 15.428], [9.251, 8.76, 11.8], [7.992, 8.864, 12.889], [6.72, 5.024, 10.173], [4.388, 7.464, 12.372], [3.434, 6.569, 13.369], [1.473, 4.176, 11.154], [2.033, 6.349, 12.565], [2.347, 10.496, 7.503], [5.677, 3.936, 10.786], [4.578, 6.407, 7.982], [8.918, 3.227, 10.055], [10.082, 2.615, 11.004], [6.142, 6.479, 10.629], [7.739, 2.137, 10.042], [7.896, 7.128, 8.15], [5.435, 1.147, 6.914], [3.135, 2.264, 6.406], [9.962, 4.317, 7.194], [8.561, 3.367, 14.573], [4.354, 2.448, 8.809], [2.32, 7.533, 7.892], [6.473, 6.124, 6.224], [8.878, 5.3, 6.471], [1.109, 0.936, 5.387], [4.248, 8.209, 9.721], [0.96, 6.769, 8.368], [9.624, 3.639, 8.641], [4.681, 8.892, 7.117], [5.628, 5.337, 7.375], [1.584, 1.911, 9.464], [3.78, 10.468, 5.308], [9.711, 7.326, 12.501], [1.289, 1.667, 16.286], [1.264, 9.885, 9.729], [5.603, 5.624, 20.681], [6.858, 2.122, 22.263], [7.71, 5.036, 15.292], [5.615, 2.139, 18.538], [8.326, 5.626, 20.868], [5.604, 2.123, 20.68], [5.566, 0.373, 22.637], [3.147, 4.202, 17.544], [5.564, 7.379, 22.637], [9.553, 0.296, 18.995], [2.007, 8.836, 17.372], [9.221, 4.971, 16.957], [0.311, 3.875, 22.629], [9.442, 7.374, 21.156], [1.918, 6.001, 17.466], [10.073, 7.419, 18.807], [4.495, 3.982, 19.035], [3.454, 7.364, 17.084], [3.733, 1.063, 12.25], [6.86, 9.121, 22.263], [6.093, 1.383, 16.762], [3.078, 2.125, 20.877], [5.606, 9.12, 20.679], [9.441, 3.874, 21.155], [0.312, 0.374, 22.63], [4.361, 7.366, 18.938], [8.328, 9.124, 20.869], [2.679, 9.803, 12.146], [4.473, 0.281, 19.065], [4.19, 7.377, 21.167], [10.083, 10.226, 16.545], [8.008, 7.373, 22.686], [2.753, 3.875, 22.689], [4.632, 9.061, 17.024], [5.565, 3.877, 22.638], [1.584, 0.456, 18.71], [8.005, 3.874, 22.681], [1.603, 9.123, 22.262], [9.555, 3.843, 19.122], [0.311, 7.374, 22.63], [4.837, 10.332, 13.503], [7.742, 0.823, 15.094], [6.023, 5.724, 18.487], [6.957, 7.344, 19.103], [0.268, 2.063, 18.506], [0.354, 5.618, 20.673], [4.492, 5.633, 17.007], [1.604, 5.622, 22.261], [6.86, 5.624, 22.262], [1.4, 3.738, 18.392], [3.229, 3.558, 15.539], [9.109, 2.261, 17.324], [9.441, 0.375, 21.157], [3.076, 9.127, 20.877], [2.752, 0.375, 22.692], [3.076, 5.626, 20.875], [0.351, 2.122, 20.675], [8.007, 0.373, 22.684], [4.192, 0.375, 21.168], [7.515, 9.045, 17.122], [8.05, 0.516, 17.15], [0.318, 9.289, 18.482], [6.042, 9.034, 18.636], [4.192, 3.877, 21.166], [4.533, 2.429, 13.686], [3.234, 0.067, 17.543], [4.123, 5.148, 13.649], [0.353, 9.12, 20.675], [8.324, 2.124, 20.868], [1.605, 2.124, 22.261], [2.75, 7.375, 22.69], [0.098, 5.499, 18.34], [1.396, 9.749, 11.199], [5.946, 3.993, 15.187], [2.87, 2.022, 15.943], [6.96, 3.822, 18.233], [3.175, 9.43, 14.13], [6.942, 0.463, 18.861], [5.682, 1.063, 14.8], [3.265, 7.444, 14.77], [6.945, 6.381, 16.684], [7.056, 1.64, 11.297], [0.557, 0.5, 12.998], [7.588, 1.646, 12.732], [7.784, 7.69, 16.402], [8.547, 3.705, 17.863], [1.311, 10.243, 14.368], [3.552, 0.611, 15.558], [3.396, 2.683, 11.122]]}, "structure_after_r2SCAN": {"cell_angstrom": [10.5, 10.5, 28.0], "elements": "O O Si O O O O O O O Si O O O Si Si O O Si Si O O Si Si O O Si O Si Si O Si Si Si Si Si O Si Si O Si O Si O O O O O Si O O O O O O Si O O O O O O O Si O O Si O O O O O O Hf Hf Hf O O O Hf O O O O O Hf O O O Hf Hf Hf O O O Hf O O O O O Hf O O O O O O O Hf O O O O Hf O Hf O O Hf Hf O O O Hf O O O O O Hf O Hf Hf Hf Hf O Hf O O O Hf O Hf Be O Be O Sc O Sc O O Be Be O Be Be O O O", "tags": "10100010110100101111011010000011100011111111101011110000100000100001011122112221211122111112122221211212212122121111121221112222222111121112222111111111111111111", "positions_angstrom": [[8.594, 8.701, 10.247], [10.096, 2.97, 6.232], [1.164, 2.512, 10.906], [10.276, 7.886, 8.355], [8.275, 9.634, 7.712], [0.673, 5.413, 7.474], [8.185, 4.565, 10.619], [6.567, 9.819, 5.567], [1.048, 6.409, 9.951], [10.348, 9.705, 11.933], [7.968, 6.648, 6.581], [7.305, 5.899, 13.388], [10.433, 0.871, 7.777], [6.603, 4.826, 8.573], [8.26, 7.209, 13.491], [10.237, 1.318, 6.222], [3.289, 1.924, 17.306], [9.861, 1.068, 13.986], [8.304, 1.708, 13.867], [1.93, 5.585, 11.004], [8.426, 7.992, 5.725], [5.373, 1.254, 10.932], [4.281, 3.635, 14.342], [3.906, 7.888, 8.131], [3.492, 5.722, 10.527], [9.047, 0.356, 5.598], [1.273, 0.52, 8.608], [5.052, 3.951, 6.752], [8.095, 9.594, 6.099], [8.754, 8.41, 8.664], [8.502, 7.192, 15.105], [4.56, 6.943, 10.773], [4.723, 2.667, 10.325], [2.573, 0.771, 6.068], [4.541, 2.48, 7.202], [5.128, 10.182, 6.232], [1.464, 1.424, 12.166], [0.154, 0.318, 15.266], [9.115, 8.638, 11.781], [7.851, 8.719, 12.865], [6.685, 4.964, 10.182], [4.297, 7.34, 12.362], [3.314, 6.414, 13.292], [1.389, 4.105, 11.118], [1.91, 6.266, 12.5], [2.347, 10.496, 7.503], [5.642, 3.877, 10.806], [4.578, 6.407, 7.982], [8.871, 3.169, 10.007], [10.014, 2.516, 10.962], [6.087, 6.415, 10.632], [7.688, 2.091, 9.897], [7.896, 7.128, 8.15], [5.435, 1.147, 6.914], [3.135, 2.264, 6.406], [9.962, 4.317, 7.194], [8.371, 3.226, 14.352], [4.354, 2.448, 8.809], [2.32, 7.533, 7.892], [6.473, 6.124, 6.224], [8.878, 5.3, 6.471], [1.109, 0.936, 5.387], [4.225, 8.174, 9.736], [0.96, 6.769, 8.368], [9.624, 3.639, 8.641], [4.681, 8.892, 7.117], [5.628, 5.337, 7.375], [1.583, 1.895, 9.445], [3.78, 10.468, 5.308], [9.54, 7.165, 12.419], [1.053, 1.376, 16.146], [1.213, 9.858, 9.688], [5.188, 5.369, 20.447], [6.443, 1.867, 22.028], [7.462, 4.86, 15.082], [5.263, 1.897, 18.318], [7.911, 5.371, 20.634], [5.189, 1.867, 20.446], [5.151, 0.118, 22.403], [2.78, 3.966, 17.31], [5.149, 7.124, 22.403], [9.166, 0.036, 18.759], [1.628, 8.596, 17.163], [8.861, 4.727, 16.755], [-0.104, 3.619, 22.395], [9.027, 7.119, 20.921], [1.542, 5.749, 17.249], [9.693, 7.163, 18.589], [4.109, 3.748, 18.808], [3.067, 7.125, 16.875], [3.633, 0.864, 12.059], [6.445, 8.866, 22.028], [5.785, 1.102, 16.576], [2.663, 1.87, 20.643], [5.191, 8.864, 20.445], [9.026, 3.619, 20.92], [-0.103, 0.118, 22.396], [3.975, 7.112, 18.723], [7.913, 8.868, 20.635], [2.53, 9.625, 12.051], [4.08, 0.03, 18.839], [3.775, 7.122, 20.933], [9.767, 9.982, 16.342], [7.592, 7.117, 22.451], [2.338, 3.619, 22.455], [4.242, 8.833, 16.818], [5.15, 3.621, 22.404], [1.208, 0.194, 18.534], [7.59, 3.619, 22.447], [1.188, 8.868, 22.028], [9.181, 3.597, 18.9], [-0.104, 7.119, 22.396], [4.692, 10.147, 13.336], [7.541, 0.709, 14.927], [5.645, 5.475, 18.254], [6.559, 7.107, 18.872], [-0.077, 1.818, 18.299], [-0.061, 5.363, 20.439], [4.118, 5.394, 16.781], [1.189, 5.367, 22.027], [6.444, 5.369, 22.028], [1.041, 3.485, 18.177], [2.957, 3.317, 15.309], [8.787, 2.025, 17.105], [9.026, 0.12, 20.922], [2.661, 8.872, 20.642], [2.337, 0.12, 22.458], [2.662, 5.371, 20.641], [-0.064, 1.867, 20.441], [7.592, 0.118, 22.45], [3.777, 0.12, 20.934], [7.162, 8.807, 16.894], [7.729, 0.268, 16.981], [-0.051, 9.03, 18.258], [5.654, 8.805, 18.407], [3.777, 3.622, 20.931], [4.356, 2.227, 13.515], [2.844, -0.159, 17.319], [3.955, 4.969, 13.53], [-0.062, 8.864, 20.44], [7.909, 1.868, 20.634], [1.19, 1.869, 22.027], [2.335, 7.119, 22.456], [-0.265, 5.249, 18.13], [1.259, 9.595, 11.131], [5.719, 3.741, 15.05], [2.63, 1.786, 15.734], [6.603, 3.563, 18.032], [3.013, 9.258, 14.001], [6.573, 0.215, 18.676], [5.507, 0.898, 14.607], [3.081, 7.268, 14.68], [6.581, 6.139, 16.478], [6.982, 1.51, 11.1], [0.438, 0.358, 12.89], [7.502, 1.44, 12.527], [7.454, 7.422, 16.247], [8.192, 3.455, 17.641], [1.08, 9.984, 14.244], [3.304, 0.404, 15.335], [3.33, 2.622, 11.119]]}, "run_times": ["melt and quench of 2 cells with the learned potential PET-MAD, 64 runs (161 atoms): 1,920 to 4,810 s each on 4 vCPUs (AMD EPYC, Intel Xeon).", "r²SCAN relaxation, 128 runs (161 atoms): 111 to 1,269 s each on 16 vCPUs (AMD EPYC, Intel Xeon).", "HSE06 single point, 4 runs (161 atoms): 605 to 812 s each on 16 vCPUs (AMD EPYC, Intel Xeon)."]}